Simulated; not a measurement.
{"formula": "Ca3OsO6", "space_group": "P2_1/c", "property": "Bader charges", "method": {"name": "r²SCAN, with Bader's analysis of the density", "program": "our DFT code", "known_error": "In our tests on over 100 crystals, our DFT code's and VASP's mean charges of an element differed by 0.01 e in the median, and by about 0.3 e at most, in perchlorates, where our DFT code's match a calculation with all the electrons."}, "notes": ["A Bader charge is not an oxidation state: in a salt it's usually smaller, and in an alloy it also counts how the atoms share the space.", "Our own script averages the atoms' charges, and gives any maximum of the density on a bond between two like atoms of a non-metal or metalloid to those atoms.", "The values leave out spin–orbit coupling.", "The remaining notes are on the crystal's structure and ground state.", "The measured crystal that matches it was made under high pressure, and may be only metastable at normal pressure.", "The magnetic orders were compared without spin–orbit coupling, which is strong on Os, and can change which is lowest.", "r²SCAN can choose the wrong magnetic order, or give one to a crystal that really has none."], "caution": "The crystal's structure or ground state is in some doubt; see the notes after the results.", "values": {"mean_charges_e": {"Ca": 1.59, "Os": 2.56, "O": -1.22}, "mean_basin_volumes_Å3": {"Ca": 11.6, "Os": 9.9, "O": 13.8}}, "structure": {"cell": {"a": 5.531, "b": 5.797, "c": 9.658, "beta": 124.6}, "sites": [["Ca", "2a", 0, 0, 0], ["Ca", "4e", 0.2249, 0.0614, 0.7447], ["Os", "2d", 0.5, 0, 0.5], ["O", "4e", 0.1603, 0.1811, 0.4434], ["O", "4e", 0.2654, 0.7261, 0.4321], ["O", "4e", 0.3889, 0.0478, 0.2745]], "relaxed_in": "r²SCAN", "starting_structure": "a measured one from the Crystallography Open Database"}, "ground_state": {"method": "r²SCAN", "program": "our DFT code", "energy_above_hull_meV_per_atom": 0, "magnetic_order": "antiferromagnetic"}, "notes_on_the_results": {"notes": ["The remaining notes are on the crystal's structure and ground state.", "The ground state's band edges weren't searched for again with spin–orbit coupling, so its gap with that may be too wide.", "Without a U, the gap in r²SCAN of a compound with moments on an open d shell can be several times too narrow."]}, "run_times": {"this_property": ["Our DFT code, r²SCAN single point with Bader charges (40 atoms, 216 k-points, spin-polarised): 1.7 min on 16 vCPUs (AMD EPYC)."]}}